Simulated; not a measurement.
{"formula": "WMoSe4", "space_group": "P-6m2", "property": "Seebeck coefficient against doping and temperature", "of": {"carriers": "holes"}, "method": {"name": "Boltzmann equation at a constant relaxation time, on r²SCAN's bands with spin–orbit coupling and without rVV10", "program": "The DFT code and BoltzTraP2 26.3.1", "known_error": "In our tests on 18 doped crystals with gaps under 1 eV in r²SCAN, it missed 76 measured coefficients by 24 μV/K in the median, and nine in ten by under 100. Our checks add no k-points between the lines that a note describes, so a value can occasionally be off by several times what they show, above all where many bands cross near an edge, as in a supercell."}, "notes": ["Each mass is that of one parabolic band with as many holes and the same conductivity or Seebeck coefficient. Those are of the holes alone, and count the undoped crystal's own among them.", "While one sign of carrier conducts, the coefficient depends on how the relaxation time changes with energy, and not on its length. The second set of values has scattering in proportion to the density of states, which in doped crystals missed measurements by more, nearly always falling short, and sometimes had the wrong sign.", "The highest power factor is sought among the dopings of 10¹⁷ to 10²¹ per cm³ that give the coefficient the carriers' own sign, and leave the Fermi level within 0.5 eV of the gap.", "Doping only moves the Fermi level in the static crystal's bands, which is crude at 10²¹ per cm³. Phonon drag and polarons are left out, and whether the crystal can be so doped or so heated isn't calculated."], "caution": "Some of these results are doubtful; see the notes after them.", "structure": {"cell": {"a": 3.302, "c": 13.122}, "sites": [["W", "1a", 0, 0, 0], ["Mo", "1d", "1/3", "2/3", 0.5], ["Se", "2g", 0, 0, 0.3736], ["Se", "2h", "1/3", "2/3", 0.1269]], "relaxed_in": "r²SCAN+rVV10", "starting_structure": "a calculated one from the Alexandria database"}, "values": {"net_doping_per_cm3": [1e+18, 1e+19, 1e+20, 1e+21], "seebeck_coefficient_microvolt_per_K": {"300 K": [511, 317, 145, 30], "600 K": [604, 406, 215, 66], "900 K": [411, 453, 262, 103]}, "seebeck_coefficient_with_scattering_by_density_of_states_microvolt_per_K": {"300 K": [439, 246, 95, 13], "600 K": [546, 350, 169, 28], "900 K": [498, 403, 214, 48]}, "seebeck_coefficient_by_axis_microvolt_per_K": {"a": {"300 K": [520, 326, 154, 29], "600 K": [614, 416, 223, 63], "900 K": [456, 460, 267, 98]}, "c": {"300 K": [476, 280, 100, 52], "600 K": [542, 344, 148, 130], "900 K": [110, 392, 212, 169]}}, "conductivity_over_relaxation_time_1e18_per_ohm_m_s": {"300 K": [0.033, 0.33, 3.3, 26], "600 K": [0.032, 0.32, 3.1, 26], "900 K": [0.041, 0.3, 2.9, 25]}, "conductivity_over_relaxation_time_by_axis_1e18_per_ohm_m_s": {"a": {"300 K": [0.039, 0.39, 4.2, 38], "600 K": [0.041, 0.41, 4.1, 37], "900 K": [0.054, 0.4, 4.0, 35]}, "c": {"300 K": [0.02, 0.2, 1.6, 1.7], "600 K": [0.013, 0.13, 1.1, 3.3], "900 K": [0.016, 0.092, 0.8, 4.7]}}, "undoped_seebeck_coefficient_microvolt_per_K": {"600 K": -162, "900 K": -87}, "undoped_seebeck_coefficient_with_scattering_by_density_of_states_microvolt_per_K": {"600 K": 235, "900 K": 243}, "undoped_seebeck_coefficient_by_axis_microvolt_per_K": {"a": {"600 K": -51, "900 K": -1}, "c": {"600 K": -535, "900 K": -436}}, "undoped_conductivity_over_relaxation_time_1e18_per_ohm_m_s": {"600 K": 0.00066, "900 K": 0.03}, "undoped_conductivity_over_relaxation_time_by_axis_1e18_per_ohm_m_s": {"a": {"600 K": 0.00076, "900 K": 0.036}, "c": {"600 K": 0.00045, "900 K": 0.018}}, "undoped_carriers_of_each_sign_per_cm3": {"600 K": 9200000000000000.0, "900 K": 4.7e+17}, "fermi_level_below_the_valence_band_top_eV": {"300 K": [-0.08, -0.02, 0.06, 0.3], "600 K": [-0.23, -0.11, 0.03, 0.29], "900 K": [-0.38, -0.21, -0.02, 0.27]}, "conductivity_mass_in_electron_masses": {"300 K": [0.86, 0.86, 0.85, 1.1], "600 K": [0.89, 0.89, 0.9, 1.1], "900 K": [0.95, 0.95, 0.97, 1.1]}, "seebeck_mass_in_electron_masses": {"300 K": [1.1, 1.2, 1.3, 0.99], "600 K": [1.2, 1.2, 1.2, 1.1], "900 K": [1.2, 1.2, 1.2, 1.2]}, "highest_power_factor_over_relaxation_time_1e10_W_per_m_K2_s": {"300 K": 7.1, "600 K": 16, "900 K": 26}, "doping_at_that_power_factor_per_cm3": {"300 K": 1e+20, "600 K": 2e+20, "900 K": 5e+20}, "seebeck_coefficient_at_that_power_factor_microvolt_per_K": {"300 K": 135, "600 K": 158, "900 K": 145}, "gap_of_these_bands_eV": 0.98}, "ground_state": {"method": "r²SCAN+rVV10", "program": "dft", "energy_above_hull_meV_per_atom": 1, "magnetic_order": "none"}, "notes_on_the_results": {"notes": ["The undoped crystal's own electrons and holes change the coefficient by 10 μV/K or more up to 10¹⁸ per cm³ at 900 K, and the second set's often at heavier doping and lower temperature too. Those values hang on the gap, and on giving electrons and holes the same relaxation time. r²SCAN usually makes a gap too narrow. HSE06 gives these bands a gap of 1.30 eV.", "The bands have a gap of 0.98 eV, against a gap of 1.05 eV without spin–orbit coupling.", "The sums count the calculated bands' states within 1.2 eV of the band edges, with BoltzTraP2's limit on the Fermi function's argument (fd._FD_XMAX) set to 60. For the second set, our script finds the mean squared velocity at each energy in bins of 0.005 meV, on up to eight randomly shifted k-meshes.", "BoltzTraP2 interpolated the bands from 273 k-points that symmetry leaves distinct, and misses further points near the edges by about 1 meV. The crystal's lattice planes lie up to 13.1 Å apart, so each k-point near a band edge was put on a line of 12 across the zone, at right angles to those planes. As a check, the sums were repeated with lines of half as many, and with a Fourier series that is smoother from one line to the next, each time with other random shifts. That changes the given tables of Seebeck coefficients and conductivities by 4% or less, with a coefficient's size taken as at least 86 μV/K and at most 500.", "The undoped values hang on the gap, and the coefficient above all on the assumption that electrons and holes have the same relaxation time. At 600 and 900 K the two sets disagree even in its sign, so the bands alone don't settle it. At 600 K they hold only for a perfect crystal, since a real one's defects can outnumber so few carriers. At 300 K so few carriers cross the gap that they aren't given.", "The values without an axis are for grains of all orientations side by side. It can conduct under 5% as well along c as it does at best, so the coefficient there is of little use, and a few carriers of the other sign can set it.", "The remaining notes are on the crystal's structure and ground state.", "At its size, the gap in r²SCAN+rVV10 is typically 20 to 40% too narrow, by our tests, and can be under half the real one."]}, "run_times": {"this_property": ["r²SCAN single point, 2 runs (6 atoms): 7 s (98 k-points) and 10 s (363 k-points) on 4 vCPUs (AMD EPYC).", "r²SCAN single point with band energies, 2 runs (6 atoms, 98 k-points): 7 s (bands at 70 k-points) and 16 s (bands at 18 k-points) on 4 vCPUs.", "r²SCAN+SOC single point with band energies, 2 runs (6 atoms, 98 k-points): 27 s (bands at 32 k-points) and 96 s (bands at 177 k-points) on 4 vCPUs.", "r²SCAN+SOC single point with band energies (6 atoms, 98 k-points, bands at 102 k-points): 19 s on 16 vCPUs (AMD EPYC).", "BoltzTraP2, band interpolation and Boltzmann transport, 3 runs (6 atoms, 14 bands): from 19 s (156 irreducible k-points) to 31 s (273 irreducible k-points) on 4 vCPUs (Intel Xeon), summing to 74 s.", "Together these used 21 vCPU-minutes."]}}